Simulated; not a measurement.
{"formula": "RbTl4Br5", "space_group": "Immm", "property": "relaxed structure and formation energy", "method": {"name": "r²SCAN+rVV10", "program": "our DFT code"}, "notes": ["A learned potential took the relaxation's first steps, and DFT finished it. No distortion of lower symmetry was looked for, except any that an order of spins or orbitals brings, so the crystal may be unstable against one.", "The values with spin–orbit coupling rest on a further run, with no atom moved. All the others leave it out. In our tests on six compounds, our DFT code and VASP differed by 0.01 eV per atom on average in the coupling's effect on the formation energy.", "The hull is built from a list of measured and predicted phases of these elements, in the same method. Most of those were relaxed by a learned potential and then loosely by DFT, which in a few left the potential's cell as it was.", "Without spin–orbit coupling, which lowers free atoms of Tl, Pb, Bi and Po, the cohesive energy is too high.", "A label such as Tl1 counts that element's sites, in the structure's order.", "The formation energy is relative to bcc Rb, hcp Tl and solid Br₂.", "Our list of phases has no other structure of this formula, so none was compared.", "Without spin–orbit coupling, the gap in r²SCAN+rVV10 of a halide of Tl or Pb is typically about 10% too narrow.", "With spin–orbit coupling a gap in r²SCAN+rVV10 is usually too narrow, so it needn't be nearer the real one than the gap without."], "values": {"formation_energy_eV_per_atom": -1.132, "energy_above_hull_meV_per_atom": 29, "cohesive_energy_eV_per_atom": 2.9, "band_gap_eV": 2.73, "gap_is_direct": true, "least_direct_gap_eV": 2.73, "density_g_per_cm3": 5.89, "volume_Å3_per_atom": 36.72, "magnetic_order": "none", "formation_energy_with_spin_orbit_eV_per_atom": -1.064, "band_gap_with_spin_orbit_eV": 2.46, "least_direct_gap_with_spin_orbit_eV": 2.46, "dimensions_of_bonding": 3, "is_polar": false, "nearest_neighbours_Å": {"Tl–Br": 3.29, "Rb–Br": 3.32}, "neighbours": {"Rb": "6 Br (2 at 3.32 and 4 at 3.39 Å) [RbBr₆ octahedron]", "Tl1": "6 Br (2 at 3.30, 2 at 3.31 and 2 at 3.32 Å) [TlBr₆ octahedron]", "Tl2": "6 Br (2 at 3.29, 2 at 3.32 and 2 at 3.33 Å) [TlBr₆ octahedron]", "Br1": "2 Rb at 3.32 Å and 4 Tl at 3.33 Å", "Br2": "4 Tl (2 at 3.30 and 2 at 3.32 Å) and 2 Rb at 3.39 Å", "Br3": "6 Tl (2 at 3.29, 2 at 3.31 and 2 at 3.32 Å)"}, "lowest_mixture_of_other_formulas": [{"formula": "TlBr", "space_group": "Pm-3m", "share_of_atoms": 0.8, "formation_energy_eV_per_atom": -0.954, "structure_is_from": "the Materials Project"}, {"formula": "RbBr", "space_group": "Pm-3m", "share_of_atoms": 0.2, "formation_energy_eV_per_atom": -1.985, "structure_is_from": "the Materials Project"}], "energy_above_that_mixture_meV_per_atom": 29}, "structure": {"cell": {"a": 4.703, "b": 6.643, "c": 23.504}, "sites": [["Rb", "2a", 0, 0, 0], ["Tl", "4i", 0, 0, 0.2022], ["Tl", "4i", 0, 0, 0.3995], ["Br", "2d", 0.5, 0, 0.5], ["Br", "4j", 0.5, 0, 0.1036], ["Br", "4j", 0.5, 0, 0.3015]], "relaxed_in": "r²SCAN+rVV10", "before_relaxation": {"source": "a calculated one from the Alexandria database", "space_group": "Immm", "cell": {"a": 4.811, "b": 6.795, "c": 24.034}, "sites": [["Rb", "2a", 0, 0, 0], ["Tl", "4i", 0, 0, 0.2017], ["Tl", "4i", 0, 0, 0.3993], ["Br", "2d", 0.5, 0, 0.5], ["Br", "4j", 0.5, 0, 0.1037], ["Br", "4j", 0.5, 0, 0.3015]]}}, "notes_on_the_results": {"notes": ["Through its 6 Br, Tl1 shares edges with 11 Tl, and corners with 4 Tl (Tl–Br–Tl 177 to 180°). Through its 6 Br, Tl2 shares edges with 8 Tl, and corners with 6 Tl (Tl–Br–Tl 177 to 180°). That count leaves out Rb.", "The RbBr in the mixture lies 3 meV per atom below its usual form, which is in space group Fm-3m (COD 9009737).", "The relaxed crystal is itself among the listed phases, one from Alexandria.", "No moments survive from a start with parallel spins.", "The band gap is direct, at a point near k = (0, 0.5, 0). The valence bands are as high at the zone-boundary point k = (0.5, 0.5, 0.5), to within 0.01 eV. Here k is in the reciprocal axes of the conventional cell."], "on_the_method": {"known_error": "On compounds with a large volume per atom in our tests, it missed measured formation enthalpies by 0.06 eV per atom and volumes by 1.7% on average. Its competing phases and elements may have used any of our builds. Put on one zero, their energies agreed within 0.13 meV per atom in nine of ten, but about one magnetic run in fifty ended in another state."}}, "run_times": {"relaxation_and_ground_state": ["The learned potential PET-MAD, first guess at the structure, which DFT may not use (10 atoms): 8 s on 4 vCPUs (Intel Xeon).", "Our DFT code, r²SCAN+rVV10 single point, 2 runs (10 atoms): 9 s (15 k-points) and 17 s (25 k-points, spin-polarised) on 4 vCPUs (Intel Xeon).", "Our DFT code, r²SCAN+rVV10 relaxation (10 atoms, 25 k-points, 5 steps): 21 s on 4 vCPUs (Intel Xeon).", "Our DFT code, r²SCAN+rVV10 relaxation (10 atoms, 120 k-points, 2 steps): 9 s on 16 vCPUs (Intel Xeon).", "Our DFT code, r²SCAN+rVV10 single point with band energies, 2 runs (10 atoms, 25 k-points): 6 s (bands at 40 k-points) and 13 s (bands at 59 k-points) on 16 vCPUs.", "Our DFT code, r²SCAN+rVV10 single point with band energies (10 atoms, 25 k-points, bands at 13 k-points): 15 s on 4 vCPUs (Intel Xeon).", "Our DFT code, r²SCAN+rVV10+SOC single point with band energies, 2 runs (10 atoms, 15 k-points): 10 s (bands at 12 k-points) and 20 s (with a search for the band edges over many further k-points) on 16 vCPUs (Intel Xeon).", "Together these used 20 vCPU-minutes."]}}